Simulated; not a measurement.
{"formula": "YbAlO3", "space_group": "Pnma", "property": "magnetic ordering temperature, exchange couplings and magnons", "method": {"name": "r²SCAN fit to collinear orders' energies, with a classical Monte Carlo", "program": "The DFT code and UppASD 6.0.2", "known_error": "Our tests had too few crystals with such spins to give its error."}, "notes": ["These values belong to the calculated collinear order, which may well not be the real one, and another order would have others.", "The couplings are from the energies of collinear orders, with the relaxed crystal held. 20 runs were made, in cells of up to 40 atoms. The k-meshes have 48 to 96 points.", "The Curie–Weiss temperature is much rougher than an ordering temperature, and can have the wrong sign where couplings compete.", "With the same couplings, quantum spins S would have mean-field and Curie–Weiss temperatures (S + 1)/S times as large as these classical ones.", "The remaining notes are on the crystal's structure and ground state.", "r²SCAN binds trivalent Yb too weakly, by about 0.6 eV for each Yb atom beyond its usual error, and divalent YbCl₂ by 0.4, in our tests against measurement. It also puts Yb's filled 4f levels too high, which narrows the gap of a compound of divalent Yb or closes it.", "Beside the open 4f shell of trivalent Ce, Eu or Yb, the gap in r²SCAN usually opens at the 4f levels, and was 4 to 8 times too narrow in our tests on five oxides.", "With spin–orbit coupling a gap in r²SCAN is usually too narrow, so it needn't be nearer the real one than the gap without.", "r²SCAN can choose the wrong magnetic order, or give one to a crystal that really has none."], "caution": "Some of these results are doubtful; see the notes after them.", "structure": {"cell": {"a": 5.31, "b": 7.311, "c": 5.131}, "sites": [["Yb", "4c", 0.0567, 0.25, 0.4901], ["Al", "4a", 0, 0, 0], ["O", "4c", 0.474, 0.25, 0.5894], ["O", "8d", 0.1991, 0.5457, 0.6988]], "relaxed_in": "r²SCAN", "starting_structure": "a calculated one from the Materials Project"}, "values": {"curie_temperature_K": null}, "measured": ["The measured magnetic order is antiferromagnetic, at low temperature (quoted by Nikitin et al., arXiv:1808.01269, 2018).", "The measured Néel temperature is 0.88 K, from the heat capacity, on a single crystal (Wu et al., Nature Communications, 2019).", "A real order can be non-collinear, or repeat over a longer distance than any of the few arrangements that are calculated."], "ground_state": {"method": "r²SCAN", "program": "dft", "energy_above_hull_meV_per_atom": 23, "magnetic_order": "ferromagnetic", "kind_of_order_is_decided_in_this_method": false}, "notes_on_the_results": {"notes": ["The fit is too poor for any of the figures below to be given as a value. Such a misfit comes from couplings of more than two spins, from orbitals that are filled differently in different orders, or from longer couplings than could be fitted.", "They are fitted to E = −Σ J e·e over pairs of unit vectors, so a positive J favours parallel spins. There are 7 couplings, out to 5.5 Å, which take in those of longer bonds. Of the couplings, 5 are too small to tell from none, and taken as none. The fit misses the energies by 7.0 meV per spin, where those energies span 45 meV per spin. The spins are Yb 1.0 μB, by the orders' net moments. Spin–orbit coupling is left out, and the functional describes the f moments of Yb badly, so what follows may be far from the truth.", "The chief couplings in meV, each with the first atom's number of such neighbours: Yb–Yb +6.09 (4 at 4.91 Å), −5.14 (4 at 5.53 Å).", "All of one atom's couplings add up to: Yb +3.79 meV.", "Cooled in UppASD, the model ends in a spiral or canted state, 21 meV per spin below this order. That gain is 91.6% of the cooled state's energy. In that state the Yb–Yb pairs at 5.53 Å that are parallel in this order have a mean cosine of −1.00.", "In a classical Monte Carlo (UppASD) the cooled state orders at 134 K, against 174 K in mean field. That state isn't the collinear order that was calculated. The Curie–Weiss temperature is +15 K.", "The remaining notes are on the crystal's structure and ground state.", "Learned potentials relaxed some other structures of this formula and put them higher, and DFT didn't calculate them, so one may still be lower.", "The magnetic order is undecided, since the lowest states are too close to rank with confidence.", "The gap depends on the order: in r²SCAN and on the same k-points, another state, with opposed spins and no net moment, has a gap that is 0.05 eV wider."]}, "run_times": {"this_property": ["r²SCAN single point, 17 runs (spin-polarised): from 44 s to 4.5 min (both of those: 40 atoms, 48 k-points) on 16 vCPUs (AMD EPYC), summing to 27 min.", "r²SCAN single point, 3 runs (20 atoms, 96 k-points, spin-polarised): 94 s to 2.5 min each on 4 vCPUs (AMD EPYC), summing to 6.3 min.", "UppASD, classical Heisenberg Monte Carlo temperature scan with the model's ground state (4 spins and 16 couplings per cell, supercells of some thousands of spins): 19 s on 16 vCPUs (Intel Xeon).", "Together these used 7.6 vCPU-hours."]}}